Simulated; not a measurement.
{"formula": "K2CdNpS4", "space_group": "P2/m", "property": "band gap", "method": {"name": "HSE06, without phonons or spin–orbit coupling", "program": "dft", "known_error": "We have no test on such magnets, and in our tests on four magnetic dioxides of actinides HSE06 missed the measured gap by 0.3 eV on average."}, "notes": ["Whether the gap is direct is judged in the zone of the magnetic cell, which is twice as large as the crystal's primitive cell and folds its bands.", "Spin–orbit coupling, which is left out, splits a partly filled f shell, and may change this gap markedly.", "The remaining notes are on the crystal's structure and ground state.", "A partly filled 5f shell has several states in r²SCAN, and a calculation can end in one that is up to 0.1 eV per atom above the lowest, with another gap and another ranking of the magnetic orders.", "The ground state's moments on neptunium are the spins alone, without the orbital moments that spin–orbit coupling brings. The real moments on neptunium, and their order, may be quite different, or they may vanish.", "r²SCAN puts the filled 5f levels of neptunium too high and the empty ones too low, so the real gap may be much wider than r²SCAN's.", "r²SCAN+rVV10 can choose the wrong magnetic order, or give one to a crystal that really has none."], "values": {"band_gap_eV": 2.34, "gap_type": "indirect", "least_direct_gap_eV": 2.43, "band_gap_with_spin_orbit_eV": null}, "structure": {"cell": {"a": 6.836, "b": 4.042, "c": 7.67, "beta": 108.44}, "sites": [["K", "1a", 0, 0, 0], ["K", "1e", 0.5, 0.5, 0], ["Cd", "1f", 0, 0.5, 0.5], ["Np", "1g", 0.5, 0, 0.5], ["S", "2m", 0.2389, 0, 0.6984], ["S", "2n", 0.2739, 0.5, 0.2911]], "relaxed_in": "r²SCAN+rVV10", "starting_structure": "a calculated one from the Alexandria database"}, "ground_state": {"method": "r²SCAN+rVV10", "program": "dft", "energy_above_hull_meV_per_atom": 20, "band_gap_eV": 1.26, "band_gap_with_spin_orbit_eV": 1.2, "magnetic_order": "antiferromagnetic"}, "notes_on_the_results": {"notes": ["HSE06 with spin–orbit coupling isn't set up here for magnets. The change that the coupling makes in r²SCAN+rVV10 would leave a gap of 2.27 eV, but what it does to this partly filled shell there needn't hold in HSE06."]}, "run_times": {"this_property": ["HSE06 single point with band energies, 2 runs (16 atoms, 20 k-points, bands at 8 k-points, spin-polarised): 7.7 to 9.5 min each on 16 vCPUs (Intel Xeon).", "PBEsol+U single point, 2 runs (16 atoms, 6 k-points, spin-polarised): 17 to 20 s each on 4 vCPUs (Intel Xeon).", "PBEsol+U search for the lowest filling of the orbitals (16 atoms, 6 k-points, spin-polarised, light settings): 2.7 min on 4 vCPUs (Intel Xeon).", "Together these used 4.8 vCPU-hours."]}}